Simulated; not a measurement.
{"title": "A matched pair for the selective deposition of Co: CoCp(CO)₂, with SiMe₂(NMe₂)₂ as the inhibitor, on Cu(111) and on SiO₂", "precursor": "CoCp(CO)₂ [dicarbonyl(cyclopentadienyl)cobalt]", "inhibitor": "SiMe₂(NMe₂)₂ [bis(dimethylamino)dimethylsilane]", "co-reactant": "H₂ [hydrogen]", "series": ["Selective deposition: each precursor, after SiMe₂(NMe₂)₂ [bis(dimethylamino)dimethylsilane], on two surfaces. The first is bare Cu(111), and the second is amorphous SiO₂ with 4.1 OH per nm²", "Selective deposition: CoCp(CO)₂ [dicarbonyl(cyclopentadienyl)cobalt], after each inhibitor, on two surfaces. The first is bare Cu(111), and the second is amorphous SiO₂ with 4.1 OH per nm²"], "method": "Plane-wave PAW DFT, on periodic slabs. Learned potentials quenched any glass and proposed the poses and paths, and r²SCAN+rVV10 refined the lowest, so it gives the structures, bond lengths and charges. The other functionals' energies are single points on those structures, with hybrids only where the slab has a gap. A lower pose or path may exist, and only a few sorts of first reaction were searched. On a layer those were up to three sorts at what is left of the surface, and one attack on the inhibitor.", "known_errors": "Such calculations failed our test of whether they predict a measured selectivity. A kinetic rule, which we fixed beforehand, turned their energies into a call of growth on one surface, on the other, or with no selectivity. It was right for 22 of 50 published cases (44%), where always saying “no selectivity” is right for 25. Of the 25 selective cases it got 6 and had 3 backwards, and it called 9 of the other 25 selective. Where all the functionals agreed it was right for 19 of 38. On 24 further cases it got 11, as does that same guess. This tests the slabs, the energies and that rule together, and says nothing of any one energy's accuracy. The simpler comparisons of rates that are given here weren't tested themselves, and neither they nor the methods' agreement should be read as a forecast of whether or where a film grows. Each surface is one small, ideal patch, which is taken to stay as it is. A rate is that of the most reactive site that was found, however scarce, so a face with few such sites can seem as reactive as one with many. Steps, grain boundaries, dirt, later reactions, the precursor's decomposition in the gas and the growth of nuclei are left out, so a ratio of first steps' rates isn't a film's selectivity. This method's transition states missed our check against measurements: r²SCAN+rVV10 put 18 of 19, mostly of small molecules on silicon and metals, lower against the gas than experiments do, and was off by 0.38 eV on average (76% of their mean size, or 3.7 decades in a rate at 250 °C), and rev-vdW-DF2 by 0.30 eV (59%). A second check judged r²SCAN+rVV10's mean errors by pass marks that we fixed beforehand. Its measurements are mostly of small molecules, and its desorptions mostly of weakly bound ones, near 200 K. The 55 free-energy barriers to desorption from metals were 22% off, mostly too high, which passes, but is no better than guessing one value for all (rev-vdW-DF2 was 30% off, mostly too low, and misses). Without Au and Ag r²SCAN+rVV10's error is 32%, which would miss. The 31 on bare oxides and graphite were 18% off, which passes (rev-vdW-DF2 was 29% off, and misses). The 20 prefactors of desorption were 1.5 decades off, mostly too high, which only just passes, but is no better than guessing one value for all. The 16 free-energy barriers to a first reaction on metals were 26% off, mostly too low, which misses (rev-vdW-DF2 was 26% off, mostly too low, and misses). The 14 free-energy barriers to a layer's decomposition on metals were 51% off, mostly too high, which misses, and is no better than guessing one value for all (rev-vdW-DF2 was 50% off, and misses). The worst was four times too high, in a perfect layer that left its fragments no free site, and 3 more layers gave no value. The 10 chances that a precursor reacts at a collision were 4.2 decades off, too high in 8, which misses, and is no better than guessing one value for all (rev-vdW-DF2 was 4.0 decades off, too high in 8, and misses). About half of those references are our estimates from the dose that saturates a face, whereas the calculation is for its best site. The 12 chances that H₂ or CH₄ reacts at a collision with a metal were 1.6 decades off, too high in 12, which passes (rev-vdW-DF2 was 1.0 decades off, too high in 10, and passes). The 43 full layers' densities were 27% off, which misses. On metals the outcome was right for 42 of 43 molecules that react on heating, and 18 of 27 that leave whole, which misses. Another 5 of its slowest cases hadn't ended. No rate was checked for a precursor of Mo, Ru or Hf, on a native oxide, or for any precursor on a layer. The SiO₂ slab isn't in its lowest form. The values here count from the slab as it was prepared, unless they say otherwise.", "definitions": "Energies are electronic ones, in eV, with no zero-point term. A binding energy, a top and a reaction energy count from the surface and the molecule apart, and are negative where they lie lower. A reaction's top is its highest saddle, or what stands in for one, and its products may lie higher still. Its barrier is that top above the whole molecule's bound state, as it's given. No barrier was searched between that state and the gas or a path's start, so the desorption barrier is taken as the binding's size. A reaction's values are those of the site where its path was followed, and its product may lie lower at another. A table of the fastest reaction's rates takes each method's own fastest at each temperature. But on a layer each reaction's way in from the gas was followed too, and gives the top where it's the harder step. A layer's loss counts from the intact layer, with any co-reactant apart. It's that of one of the better-held molecules, so a weaker one may go sooner, and the last ones later. A method that has no value for it is given r²SCAN+rVV10's in the fates. Those and the uptakes are a freshly dosed layer's, before any co-reactant. A star marks what is bound to the surface, and ·H a molecule or ligand that has taken up a hydrogen.", "rates": {"about": "Rates are by transition-state theory, from each named method's energies on r²SCAN+rVV10's structures, with a value for each temperature. The spread is the range of the methods' logarithms. rev-vdW-DF2 and optB88-vdW are close kin, so their agreement shows little. Gases are ideal, with their translation, rigid rotation, symmetry number and spin. Calculated vibrations are r²SCAN+rVV10's harmonic ones, of the whole molecule and of the surface's light atoms that it engages. A small imaginary one counts as real, and any under 50 cm⁻¹ is raised to that. Estimated vibrations come from a rule of ours, which turns a gas's rigid motions into soft vibrations and is fitted to calculated ones, so their prefactors are only typical ones. On 919 calculated states, most of them outside that fit, it misses the free energy's thermal part by 12% on average (about 13-fold in a rate at 280 °C), and by far more with bulky ligands, so it's shifted to match a like calculated state where there is one. For a bulky precursor that is bonded or reacting on an insulator's layer, that shift instead comes from fits of ours to how tightly its structure is held, made on about 4,000 calculated states. With each face left out in turn, they miss those states' thermal part by 5% on average (about threefold in a rate at 250 °C). They're less sure in the most crowded states, and at a top that is no saddle. Every site is taken to cover 0.2 nm², to match the calculated one, to ignore its neighbours and to trap each molecule that strikes it while it's empty. Desorption follows from that by detailed balance. “At once” marks a constant over kT/h, about 10¹³ s⁻¹, where this theory fails and no spread is given. A reaction's rate is how fast an unreacted site is converted for good, if that were its only reaction. A product can fall back until its by-product leaves, or until a further step uses it up, which is assumed to take a second. Only the time that a site spends unreacted is counted, so a rate can exceed that step's. A layer's group that leaves as a molecule counts as lost only once it's in the gas. An H atom that splits off an arriving molecule on a metal is assumed not to return. The rate includes the wait for a molecule, so it can't exceed the collisions, and methods that all reach that limit may still differ on the barrier. Tunnelling, other conformers and a weakly bound molecule's free gliding are left out, so the spread isn't the whole error. These are single steps on an ideal face, and not rates of growth.", "celsius": [150, 250, 350], "pressures_Pa": {"precursor": 10, "inhibitor": 100, "co-reactant": 100}}, "surfaces": {"Cu(111)": {"is": "bare Cu(111)", "work_function_eV": {"r²SCAN+rVV10": 4.93}}, "SiO₂": {"is": "amorphous SiO₂ with 4.1 OH per nm²", "note": "This is one patch of 1.5 nm² of one glass, whose sites differ from each other and from other patches'. It has strained small rings, and hollows about 5 Å deep.", "slab's_band_edges_from_the_vacuum_eV": {"r²SCAN+rVV10": {"highest_filled": -8.15, "lowest_empty": -1.93}, "HSE06-D3(BJ)": {"highest_filled": -9.09, "lowest_empty": -1.75}}}}, "precursor_on_the_clean_surfaces": {"SiO₂": {"cell": "1.45 nm², 101 atoms before the gas, 1×1 k-points and 540 eV", "whole_molecule": {"held_by": "1 hydrogen bond between its O and the face's H", "shortest_distances_Å": {"its O to the face's H": 2.02}, "bader_charge_of_the_bound_molecule_e": 0.07, "binding_energy_eV": {"r²SCAN+rVV10": -0.98, "rev-vdW-DF2": -0.83, "optB88-vdW": -1.13, "HSE06-D3(BJ)": -0.95, "ωB97M-V": -1.0, "spread": "0.30 eV (31%)"}, "vibrations": "calculated", "desorption": {"log10_prefactor_per_second_at_250_C": 17.5, "log10_rate_constant_per_second": {"r²SCAN+rVV10": [7.2, 9.2, 10.5], "rev-vdW-DF2": [9.1, 11.8], "optB88-vdW": [5.5, 7.8, 9.3], "HSE06-D3(BJ)": [7.6, 9.5, 10.8], "ωB97M-V": [7.0, 9.1, 10.4]}}}, "fastest_reaction_by_r²SCAN+rVV10_at_250_C": {"equation": "O–H* + CoCp(CO)₂ → O–Co(CO)₂* + CpH", "doubts": ["Some of these results are doubtful; see the notes after them."], "sort": "exchange of its C₅H₅ with the face's O–H", "lengths_at_its_top_Å": {"O–H, parting": 3.62, "H–C, forming": 1.1, "Co–O, forming": 2.19}, "barrier_eV": {"rev-vdW-DF2": 1.98, "optB88-vdW": 1.92, "HSE06-D3(BJ)": 1.99, "ωB97M-V": 2.04}, "top_eV": {"rev-vdW-DF2": 1.16, "optB88-vdW": 0.8, "HSE06-D3(BJ)": 1.05, "ωB97M-V": 1.05}, "vibrations": "calculated", "log10_prefactor_per_second_at_250_C": 13.1, "notes_on_the_results": {"doubts": ["Another proposed path, which might be lower, came to nothing in DFT."]}}, "other_reactions": [{"equation": "CoCp(CO)₂ → Co(C₅H₅)(CO)* + CO", "r²SCAN+rVV10": {"top_eV": 1.26}}]}}, "inhibitor_on_the_clean_surfaces": {"Cu(111)": {"cell": "0.88 nm², 64 atoms before the gas, 4×4 k-points and 510 eV", "whole_molecule": {"held_by": "no bond or hydrogen bond, going by distances", "shortest_distances_Å": {"its N to the face's Cu": 2.35}, "its_most_stretched_bond": "Si–N, by 3%", "bader_charge_of_the_bound_molecule_e": 0.01, "binding_energy_eV": {"r²SCAN+rVV10": -1.16, "rev-vdW-DF2": -0.77, "optB88-vdW": -0.94, "spread": "0.39 eV (34%)"}, "vibrations": "calculated", "desorption": {"log10_prefactor_per_second_at_250_C": 19.7, "log10_rate_constant_per_second": {"r²SCAN+rVV10": [6.9, 11.0], "rev-vdW-DF2": [11.5, "at once", "at once"], "optB88-vdW": [9.5, 11.5, 12.8]}}}, "fastest_reaction_by_r²SCAN+rVV10_at_250_C": {"equation": "SiMe₂(NMe₂)₂ → C₆H₁₇N₂Si* + H*, by C–H scission", "doubts": ["Some of these results are doubtful; see the notes after them."], "sort": "scission of one of its C–H bonds", "lengths_at_its_top_Å": {"C–H, parting": 1.96}, "bader_charge_of_the_gas's_atoms_at_its_end_e": -0.38, "barrier_eV": {"rev-vdW-DF2": 0.92, "optB88-vdW": 0.98}, "top_eV": {"r²SCAN+rVV10": -0.06, "rev-vdW-DF2": 0.15, "optB88-vdW": 0.04, "spread": "0.21 eV"}, "reaction_energy_eV": {"r²SCAN+rVV10": -0.47, "rev-vdW-DF2": -0.07, "optB88-vdW": -0.18, "spread": "0.40 eV (85%)"}, "vibrations": "calculated", "log10_prefactor_per_second_at_250_C": 14.9, "notes_on_the_results": {"doubts": ["By r²SCAN+rVV10 at 250 °C its H could return within a second, so its rate holds only if that H is carried off.", "Its reaction energy is that of a lower form of the product, to which no way was calculated."]}}, "log10_rate_of_the_fastest_reaction_per_site_per_second": {"r²SCAN+rVV10": [1.8, 1.5, 1.3], "rev-vdW-DF2": [-0.7, -0.6, -0.5], "optB88-vdW": [0.6, 0.5, 0.4], "spread": [2.5, 1.8]}, "other_reactions": [{"equation": "SiMe₂(NMe₂)₂ → SiMe₂(NMe₂)* + NMe₂*", "doubts": ["Some of these results are doubtful; see the notes after them."], "r²SCAN+rVV10": {"top_eV": 0.23, "reaction_energy_eV": -0.65}, "notes_on_the_results": {"doubts": ["At 250 °C its product mostly falls back.", "Another proposed path, which might be lower, came to nothing in DFT.", "On its path the molecule comes near its periodic image, so the values include that contact.", "Its reaction energy is that of a lower form of the product, to which no way was calculated."]}}]}, "SiO₂": {"cell": "1.45 nm², 101 atoms before the gas, 1×1 k-points and 540 eV", "whole_molecule": {"held_by": "2 hydrogen bonds between its N and the face's H", "shortest_distances_Å": {"its N to the face's H": 1.6}, "bader_charge_of_the_bound_molecule_e": 0.17, "binding_energy_eV": {"r²SCAN+rVV10": -1.3, "rev-vdW-DF2": -1.23, "optB88-vdW": -1.45, "HSE06-D3(BJ)": -1.28, "ωB97M-V": -1.21, "spread": "0.24 eV (18%)"}, "vibrations": "calculated", "desorption": {"log10_prefactor_per_second_at_250_C": 20.2, "log10_rate_constant_per_second": {"r²SCAN+rVV10": [5.7, 8.5, 10.3], "rev-vdW-DF2": [6.5, 9.1, 10.9], "optB88-vdW": [3.9, 7.0, 9.1], "HSE06-D3(BJ)": [5.9, 8.6, 10.4], "ωB97M-V": [6.7, 9.3, 11.0], "spread": [2.8, 2.3, 1.9]}}}, "fastest_reaction_by_r²SCAN+rVV10_at_250_C": {"equation": "O–H* + SiMe₂(NMe₂)₂ → O–SiMe₂(NMe₂)* + HNMe₂", "sort": "exchange of its NMe₂ with the face's O–H", "lengths_at_its_top_Å": {"O–H, parting": 1.95, "H–N, forming": 1.02, "Si–O, forming": 2.2}, "barrier_eV": {"r²SCAN+rVV10": 0.5, "rev-vdW-DF2": 0.55, "optB88-vdW": 0.45, "HSE06-D3(BJ)": 0.6, "ωB97M-V": 0.35, "spread": "0.25 eV (50%)"}, "top_eV": {"r²SCAN+rVV10": -0.8, "rev-vdW-DF2": -0.68, "optB88-vdW": -0.99, "HSE06-D3(BJ)": -0.69, "ωB97M-V": -0.86, "spread": "0.31 eV (39%)"}, "desorption_barrier_of_the_by_product_eV": {"r²SCAN+rVV10": 0.41, "rev-vdW-DF2": 0.37, "optB88-vdW": 0.54, "HSE06-D3(BJ)": 0.41, "ωB97M-V": 0.45, "spread": "0.17 eV (41%)"}, "vibrations": "calculated", "log10_prefactor_per_second_at_250_C": 11.3}, "log10_rate_of_the_fastest_reaction_per_site_per_second": {"r²SCAN+rVV10": [3.6, 2.3, 1.4], "rev-vdW-DF2": [2.3, 1.2, 0.4], "optB88-vdW": [4.6, 4.1, 2.9], "HSE06-D3(BJ)": [2.3, 1.2, 0.4], "ωB97M-V": [4.4, 2.9, 1.8], "spread": [2.3, 2.9, 2.5]}}}, "inhibitor_layers": {"Cu(111)": {"form": "a layer of SiC₆H₁₇N₂ from SiMe₂(NMe₂)₂, held by C–Cu bonds (SiMe₂(NMe₂)₂ → SiC₆H₁₇N₂* + ½ H₂)", "molecules_in_the_cell": 3, "molecules_per_nm2": 2.0, "height_Å": 6.1, "bonds_to_the_face": {"C–Cu": {"for_each_molecule": 1.7, "mean_Å": 2.16}, "N–Cu": {"for_each_molecule": 0.7, "mean_Å": 2.19}}, "share_of_the_face_hidden_from_above": 0.95, "widest_opening_from_above_Å": 1.1, "widest_opening_with_one_missing_Å": 5.5, "energy_of_adding_the_first_eV": {"r²SCAN+rVV10": -0.42, "rev-vdW-DF2": 0.03, "optB88-vdW": -0.05, "spread": "0.45 eV (107%)"}, "notes_on_the_results": {"doubts": ["By r²SCAN+rVV10 this form wouldn't be taken up in 100 s at 100 Pa and then stay for a second, between 100 and 300 °C, so the layer may not form.", "At 200 °C, with the inhibitor at 100 Pa and what it gives off at 0.1 Pa, this layer's free energy is about 1.4 eV a cell above that of the clean face, by r²SCAN+rVV10 and a lone molecule's thermal terms. So it would fill only with more of the inhibitor, or less of that gas."]}}, "SiO₂": {"form": "a layer of SiC₄H₁₂N from SiMe₂(NMe₂)₂, held by Si–O bonds, in place of some of the face's H (SiMe₂(NMe₂)₂ + H* → SiC₄H₁₂N* + C₂H₇N)", "molecules_in_the_cell": 3, "height_Å": 3.8, "bonds_to_the_face": {"Si–O": {"for_each_molecule": 1.0, "mean_Å": 1.68}}, "share_of_the_face_hidden_from_above": 0.74, "widest_opening_from_above_Å": 4.0, "widest_opening_with_one_missing_Å": 6.1, "face's_protons_left_in_the_cell": {"O–H": 3}, "energy_of_adding_the_first_eV": {"r²SCAN+rVV10": -1.47, "rev-vdW-DF2": -1.4, "optB88-vdW": -1.56, "HSE06-D3(BJ)": -1.49, "ωB97M-V": -1.41, "spread": "0.16 eV (11%)"}, "loss_by_heat": {"equation": "C₄H₁₂NOSi* + H* → C₄H₁₃NOSi", "doubts": ["Some of these results are doubtful; see the notes after them."], "top_eV": {"r²SCAN+rVV10": 2.06, "rev-vdW-DF2": 1.89, "optB88-vdW": 1.96, "HSE06-D3(BJ)": 2.03, "ωB97M-V": 2.03, "spread": "0.17 eV (8%)"}, "reaction_energy_with_the_by_product_in_the_gas_eV": {"r²SCAN+rVV10": 2.52, "rev-vdW-DF2": 2.26, "optB88-vdW": 2.59, "HSE06-D3(BJ)": 2.54, "ωB97M-V": 2.56, "spread": "0.33 eV (13%)"}, "vibrations": "calculated", "log10_rate_per_molecule_per_second": {"r²SCAN+rVV10": [-11.2, -6.6, -3.4], "rev-vdW-DF2": [-9.2, -4.9, -2.0], "optB88-vdW": [-10.5, -5.7, -2.6], "HSE06-D3(BJ)": [-10.9, -6.3, -3.2], "ωB97M-V": [-10.9, -6.3, -3.2], "spread": [2.0, 1.7, 1.4]}, "notes_on_the_results": {"doubts": ["Another proposed path, which might be lower, came to nothing in DFT.", "A path with a saddle 0.22 eV lower was passed over, for its poorer product or its other stages.", "The layer is crowded, in that its weakest molecule gains 0.5 eV less than a lone one in r²SCAN+rVV10. Any one molecule's loss can relieve that, so a fast loss may only thin the layer."]}}, "loss_by_H₂": {"equation": "C₄H₁₂NSi* + H₂ → C₄H₁₃NSi + H*", "doubts": ["Some of these results are doubtful; see the notes after them."], "top_eV": {"r²SCAN+rVV10": 2.58, "rev-vdW-DF2": 2.46, "optB88-vdW": 2.59, "HSE06-D3(BJ)": 2.54, "ωB97M-V": 2.76, "spread": "0.30 eV (12%)"}, "reaction_energy_with_the_by_product_in_the_gas_eV": {"r²SCAN+rVV10": 1.38, "rev-vdW-DF2": 1.21, "optB88-vdW": 1.52, "HSE06-D3(BJ)": 1.34, "ωB97M-V": 1.49, "spread": "0.31 eV (22%)"}, "vibrations": "calculated", "log10_rate_per_molecule_per_second": {"r²SCAN+rVV10": [-27.7, -21.8, -17.7], "rev-vdW-DF2": [-26.4, -20.7, -16.8], "optB88-vdW": [-27.9, -21.9], "HSE06-D3(BJ)": [-27.3, -21.4, -17.4], "ωB97M-V": [-30.0, -23.6, -19.2]}, "notes_on_the_results": {"doubts": ["The layer is crowded, in that its weakest molecule gains 0.5 eV less than a lone one in r²SCAN+rVV10. Any one molecule's loss can relieve that, so a fast loss may only thin the layer."]}}}}, "precursor_on_a_full_layer": {"Cu(111)": "It wasn't calculated, since this layer isn't shown to stay at any of these temperatures, by any of the methods.", "SiO₂": {"cell": "1.45 nm², with 152 atoms in the slab and its layer, 1×1 k-points and a cutoff of 540 eV", "whole_molecule": {"held_by": "no bond or hydrogen bond, going by distances", "shortest_distances_Å": {"its H to the face's Si": 3.04}, "height_of_its_Co_above_the_undisturbed_layer's_highest_heavy_atom_Å": 1.1, "bader_charge_of_the_bound_molecule_e": 0.0, "binding_energy_eV": {"r²SCAN+rVV10": -0.66, "rev-vdW-DF2": -0.6, "optB88-vdW": -0.85, "HSE06-D3(BJ)": -0.66, "spread": "0.25 eV (38%)"}, "vibrations": "estimated", "desorption": {"log10_prefactor_per_second_at_250_C": 17.2, "log10_rate_constant_per_second": {"r²SCAN+rVV10": [11.9, 12.8], "rev-vdW-DF2": [11.3, 12.5, "at once"], "optB88-vdW": [8.4, 10.1, 11.2], "HSE06-D3(BJ)": [10.6, 11.9]}}}, "fastest_reaction_by_r²SCAN+rVV10_at_250_C": {"equation": "[C₄H₁₂NSi]* + CoCp(CO)₂ → [C₄H₁₂NSi]Co(C₅H₅)(CO)* + CO, where the inhibitor's group is in square brackets", "sort": "an attack at a lone pair of the inhibitor's N", "lengths_at_its_top_Å": {"Co–C, parting": 2.31, "Co–N, forming": 2.12}, "barrier_eV": {"r²SCAN+rVV10": 2.09, "rev-vdW-DF2": 2.19, "optB88-vdW": 2.16, "HSE06-D3(BJ)": 2.12, "spread": "0.10 eV (5%)"}, "top_eV": {"r²SCAN+rVV10": 1.43, "rev-vdW-DF2": 1.59, "optB88-vdW": 1.31, "HSE06-D3(BJ)": 1.46, "spread": "0.28 eV (20%)"}, "reaction_energy_with_the_by_product_in_the_gas_eV": {"r²SCAN+rVV10": 1.55, "rev-vdW-DF2": 1.66, "optB88-vdW": 1.43, "HSE06-D3(BJ)": 1.45, "spread": "0.23 eV (15%)"}, "desorption_barrier_of_the_by_product_eV": {"r²SCAN+rVV10": 0.2, "rev-vdW-DF2": 0.18, "optB88-vdW": 0.23, "HSE06-D3(BJ)": 0.14, "spread": "0.09 eV (45%)"}, "vibrations": "estimated", "log10_prefactor_per_second_at_250_C": 11.8}, "log10_rate_of_the_fastest_reaction_per_site_per_second": {"r²SCAN+rVV10": [-19.1, -15.7, -13.4], "rev-vdW-DF2": [-21.0, -17.3, -14.7], "optB88-vdW": [-16.8, -13.9, -11.9], "HSE06-D3(BJ)": [-18.3, -15.1, -12.8], "spread": [4.2, 3.4, 2.8]}, "other_reactions": [{"equation": "O–H* + CoCp(CO)₂ → O–Co(CO)₂* + CpH", "r²SCAN+rVV10": {"top_eV": 1.62, "reaction_energy_with_the_by_product_in_the_gas_eV": 1.93}}, {"equation": "CoCp(CO)₂ → Co(C₅H₅)(CO)* + CO", "doubts": ["Some of these results are doubtful; see the notes after them."], "r²SCAN+rVV10": {"top_eV": 1.57, "reaction_energy_with_the_by_product_in_the_gas_eV": 1.64}, "notes_on_the_results": {"doubts": ["The single point of the reaction's top lies 0.06 eV below the run that made its structure, so the two are probably in different electronic states."]}}]}}, "precursor_on_a_layer_with_one_molecule_missing": {"Cu(111)": "It wasn't calculated, since this layer isn't shown to stay at any of these temperatures, by any of the methods.", "SiO₂": {"cell": "1.45 nm², with 135 atoms in the slab and its layer, 1×1 k-points and a cutoff of 540 eV", "whole_molecule": {"held_by": "no bond or hydrogen bond, going by distances", "shortest_distances_Å": {"its H to the face's O": 2.38}, "height_of_its_Co_above_the_undisturbed_layer's_highest_heavy_atom_Å": -0.6, "bader_charge_of_the_bound_molecule_e": 0.0, "binding_energy_eV": {"r²SCAN+rVV10": -0.67, "optB88-vdW": -0.87, "HSE06-D3(BJ)": -0.69, "ωB97M-V": -0.72}, "vibrations": "estimated", "desorption": {"log10_prefactor_per_second_at_250_C": 17.2, "log10_rate_constant_per_second": {"r²SCAN+rVV10": [10.6, 11.9], "rev-vdW-DF2": [11.4, 12.5, "at once"], "optB88-vdW": [8.1, 9.9, 11.0], "HSE06-D3(BJ)": [10.3, 11.6, 12.5], "ωB97M-V": [9.9, 11.4, 12.3]}}}, "fastest_reaction_by_r²SCAN+rVV10_at_250_C": {"equation": "[C₄H₁₂NSi]* + CoCp(CO)₂ → [C₄H₁₂NSi]Co(C₅H₅)(CO)* + CO, where the inhibitor's group is in square brackets", "sort": "an attack at a lone pair of the inhibitor's N", "lengths_at_its_top_Å": {"Co–C, parting": 2.35, "Co–N, forming": 2.15}, "barrier_eV": {"r²SCAN+rVV10": 1.92, "rev-vdW-DF2": 1.95, "optB88-vdW": 1.97, "HSE06-D3(BJ)": 1.85, "ωB97M-V": 1.61, "spread": "0.36 eV (19%)"}, "top_eV": {"r²SCAN+rVV10": 1.25, "rev-vdW-DF2": 1.36, "optB88-vdW": 1.1, "HSE06-D3(BJ)": 1.16, "ωB97M-V": 0.89, "spread": "0.47 eV (38%)"}, "reaction_energy_with_the_by_product_in_the_gas_eV": {"r²SCAN+rVV10": 1.31, "rev-vdW-DF2": 1.34, "optB88-vdW": 1.17, "HSE06-D3(BJ)": 1.15, "ωB97M-V": 0.72, "spread": "0.62 eV (47%)"}, "desorption_barrier_of_the_by_product_eV": {"r²SCAN+rVV10": 0.17, "rev-vdW-DF2": 0.14, "optB88-vdW": 0.19, "HSE06-D3(BJ)": 0.13, "ωB97M-V": 0.11, "spread": "0.08 eV (47%)"}, "vibrations": "estimated", "log10_prefactor_per_second_at_250_C": 12.0, "notes_on_the_results": {"doubts": ["The search met a form of the layer that lies 0.30 eV below the one that it was given, and its energies count from that."]}}, "log10_rate_of_the_fastest_reaction_per_site_per_second": {"r²SCAN+rVV10": [-16.6, -11.7], "rev-vdW-DF2": [-17.9, -14.7, -12.5], "optB88-vdW": [-13.9, -11.5, -9.8], "HSE06-D3(BJ)": [-15.5, -12.8, -10.9], "ωB97M-V": [-12.3, -10.2, -8.7]}, "other_reactions": [{"equation": "O–H* + CoCp(CO)₂ → O–Co(CO)₂* + CpH", "r²SCAN+rVV10": {"top_eV": 1.48, "reaction_energy_with_the_by_product_in_the_gas_eV": 1.21}, "notes_on_the_results": {"doubts": ["The search met a form of the layer that lies 0.30 eV below the one that it was given, and its energies count from that."]}}, {"equation": "CoCp(CO)₂ → Co(C₅H₅)(CO)* + CO", "r²SCAN+rVV10": {"top_eV": 1.5, "reaction_energy_with_the_by_product_in_the_gas_eV": 1.7}, "notes_on_the_results": {"doubts": ["The search met a form of the layer that lies 0.30 eV below the one that it was given, and its energies count from that."]}}], "notes_on_the_results": {"doubts": ["The search met a form of the layer that lies 0.30 eV below the one that it was given, and its energies count from that."]}}}, "comparison": {"about": "These are calculated steps on ideal slabs, and no forecast of whether or where a film grows, even where the methods agree. A rule that we built on such steps called 22 of 50 published cases of selective deposition rightly (44%), where always saying “no selectivity” gets 25. What follows comes from the same states as the rates above. The precursor's uptake is how often an empty site gains it for at least a second. Where the bound molecule stays that long, every collision is assumed to count, less any that a calculated saddle before that state turns back. Otherwise it's the collisions times the chance of its likeliest reaction that leaves its central atom there. It has a range where a product can fall back or carry that atom off, or where the whole molecule, if it ignored its neighbours, would fill most sites but leaves within a second, as the further step that uses that state up takes a second or no time. Where r²SCAN+rVV10 has a by-product leave within that second, its calculated exit is the further step, and gives no range. By our own criterion the inhibitor stays where a lone molecule takes the layer's form within 100 s at 100 Pa, and then can't return to the gas within a second. A form that loses an H to a metal, or an acidic one to a bare metallic nitride's N or a metal's adsorbed O (whose hop to the metal is assumed), stays instead unless it's over 0.2 eV uphill in free energy, with that H adsorbed or gone as H₂ at 0.1 Pa, and always where we lack the H's energy. The layer is then taken to be complete, unless heat removes one of its molecules, or takes one over the top of a scission on a metal (other than a β hydrogen's), within a second, which may only thin it, and the precursor then has no rate. Nor has it where a form that wouldn't last crosses such a top, or loses one of two fragments other than H, sooner than it returns to the gas. Otherwise, where no form stays the surface is taken to be clean, though a few molecules may still break there, and where only another form does, whose layer wasn't calculated, the precursor has no rate. A layer is full by our own cut-off on what a further molecule gains, and a missing molecule's site is as it was before the inhibitor came. Further bonds, cross-links and reactions of a molecule's leftover ligands are left out, and only a few sorts of loss were searched. A form that has given off a by-product is assumed not to return, though on a hydroxylated oxide it might, by taking a neighbouring OH's proton.", "the_inhibitor's_fate": {"Cu(111)": {"r²SCAN+rVV10": ["has no known fate (its layer's energies and a lone molecule's disagree)", "doesn't stay", "doesn't stay"], "rev-vdW-DF2": ["doesn't stay", "doesn't stay", "doesn't stay"], "optB88-vdW": ["doesn't stay", "doesn't stay", "doesn't stay"]}, "SiO₂": {"r²SCAN+rVV10": ["stays", "stays", "stays"], "rev-vdW-DF2": ["stays", "stays", "stays"], "optB88-vdW": ["stays", "stays", "stays"], "HSE06-D3(BJ)": ["stays", "stays", "stays"], "ωB97M-V": ["stays", "stays", "stays"]}}, "log10_of_the_precursor's_uptake_on_Cu(111)_over_that_on_SiO₂": {"without the inhibitor": {"r²SCAN+rVV10": ["12.7 to 15.4", "10.7 to 13.6"], "rev-vdW-DF2": ["13.2 to 18.4", "8.3 to 15.7", "7.0 to 13.5"], "optB88-vdW": ["9.2 to 14.1", "4.9 to 12.2", "3.6 to 10.7"]}}, "at_250_C": {"the inhibitor": "By r²SCAN+rVV10, on Cu(111) the inhibitor doesn't stay, and on SiO₂ it stays. On SiO₂ one more molecule would still lower the free energy, by up to 0.5 eV, so a real layer may be denser, and may block better. On SiO₂ each of its molecules keeps a reactive group on its Si, whose further reactions are left out.", "without the inhibitor": "By r²SCAN+rVV10, on Cu(111) the precursor is taken up by reacting (CoCp(CO)₂ → C₇H₄CoO₂* + H*, by C–H scission), at about 10^2 s⁻¹, or at about 10^4 s⁻¹ if the product of another path (CoCp(CO)₂ → Co(C₅H₅)(CO)* + CO*), which can fall back, is used up at once. On Cu(111) that holds only if the H that it loses doesn't return. On SiO₂ the precursor is taken up by reacting (O–H* + CoCp(CO)₂ → O–Co(CO)₂* + CpH), at under 10^-10 s⁻¹. On SiO₂ that reaction may have an easier way than the one that is given, so the rate may be too low. Its calculated uptake is at least tenfold faster on Cu(111) by all 3 methods."}}}